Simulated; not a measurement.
{"formula": "Ga2Al2As2O9", "space_group": "Pbam", "property": "spin–orbit splittings at the band edges", "method": {"name": "r²SCAN with spin–orbit coupling", "program": "dft", "known_error": "In our tests on 11 semiconductors with no atom heavier than tellurium, r²SCAN's split-off energies were typically 5% under the measured ones (in Carrier and Wei, arXiv:cond-mat/0403409), while its gaps are usually too narrow, and its spin splittings have had only one test against measurement (Sakano et al., arXiv:1205.3005)."}, "notes": ["The bands, and so the gap, were made self-consistent with spin–orbit coupling, with no atom moved.", "The crystal has an inversion, which with time reversal keeps every level twofold, so no band's spins are split.", "Coordinates of k are in the reciprocal axes of the conventional cell.", "The remaining notes are on the crystal's structure and ground state.", "The gap in r²SCAN is typically 20 to 30% too narrow, by our tests."], "values": {"r²SCAN_gap_without_the_coupling_eV": 4.09, "r²SCAN_gap_with_the_coupling_eV": 4.08, "valence_top_at": "near k = (0, 0.12, 0)", "conduction_bottom_at": "zone-boundary point k = (0, 0, 0.5)", "valence_spin_splitting_meV": 0, "valence_spin_splitting_coefficient_α_eV_Å": 0, "conduction_spin_splitting_meV": 0, "conduction_spin_splitting_coefficient_α_eV_Å": 0}, "structure": {"cell": {"a": 7.787, "b": 7.935, "c": 5.645}, "sites": [["Ga", "4g", 0.1559, 0.3376, 0], ["Al", "4e", 0, 0, 0.245], ["As", "4h", 0.1892, 0.6851, 0.5], ["O", "2c", 0, 0.5, 0], ["O", "4g", 0.1177, 0.8988, 0], ["O", "4h", 0.1354, 0.9082, 0.5], ["O", "8i", 0.1501, 0.1942, 0.2664]], "relaxed_in": "r²SCAN", "starting_structure": "a guess, made by putting other elements into another crystal's structure, and relaxing or resizing it with learned potentials"}, "ground_state": {"method": "r²SCAN", "program": "dft", "energy_above_hull_meV_per_atom": 0, "magnetic_order": "none"}, "notes_on_the_results": {"notes": ["Without the coupling, neither edge is a threefold level that lies clear of the other bands, so no split-off energy is given."]}, "run_times": {"this_property": ["r²SCAN+SOC single point with band energies (30 atoms, 24 k-points, with a search for the band edges over many further k-points): 31 s on 16 vCPUs (AMD EPYC)."]}}